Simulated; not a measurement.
{"series": "Core levels of the products of the adsorption of CO on α-cristobalite SiO₂(101)", "what_changes": "how the surface is ended", "about": "These values are gathered from the members' own records, and the series may have further members that aren't given here. A pair of members is compared in the methods that have both. The methods disagree on it if two put it in opposite orders, each by more than any stated margin, and it's otherwise too close to tell if one is within that margin. Signs are counted likewise. A percentage is null where the mean size is within the margin. Agreement between methods doesn't show that they're right.", "quantities": [{"quantity": "C 1s binding energy from the clean face's vacuum level, in eV", "methods_and_checks": ["Plane-wave PAW DFT in VASP 6.6.1, as the difference of total energies with and without a core hole, corrected on a surface for the hole's periodic images. Each functional takes the same structure, which r²SCAN+rVV10 in our DFT code relaxed, mostly from a learned potential's proposal. Each element's binding energies are tied to one measured line, so the functionals' agreement on their size shows little, and it's their changes between members that test them. The runs have a frozen core, and on our test molecules r²SCAN's 2p shifts of Al, Si, P and S were on average 6 to 7% larger than all-electron PySCF's, by up to 0.6 eV, and some metals' were off by as large a share or more. A small shift whose initial- and final-state parts nearly cancel can be off by a larger one. A member with unlike atoms of an element gives the sort that its note names. Unless the quantity names an element, that atom can be of another element from one member to the next, as the one that binds comes first. Outside metals each face has its own zero, its vacuum level, so a change of binding energy between faces includes that of their potentials, and spectra wouldn't show it as it stands. Members can differ in their site and coverage, and their own records have the known errors."], "members": [{"member": "α-cristobalite SiO₂(101) with 4.9 Si–CH₃ per nm²", "note": "1s of C in CO, bonded to O, and to C and Si of the surface; its own record has a doubt; its sort is unchecked against measurements. Its energy was slow to settle, probably as electrons drifted into a level that the hole pulls down, so every functional's value may include some or all of that transfer.", "r²SCAN": 291.86, "HSE06": 292.04, "PBEsol": 291.84}, {"member": "α-cristobalite SiO₂(101) with 4.9 NH₂ per nm²", "note": "1s of C in CHO, bonded to H and O, and to N of the surface; its own record has a doubt; its sort is unchecked against measurements. Its energy was slow to settle, probably as electrons drifted into a level that the hole pulls down, so every functional's value may include some or all of that transfer.", "r²SCAN": 292.37, "HSE06": 292.53, "PBEsol": 292.24}, {"member": "α-cristobalite SiO₂(101) with 4.9 OCH₃ per nm²", "note": "1s of C in CO, bonded to O, and to O and C of the surface; its own record has a doubt; its sort is unchecked against measurements. Its energy was slow to settle, probably as electrons drifted into a level that the hole pulls down, so every functional's value may include some or all of that transfer.", "r²SCAN": 293.77, "HSE06": 294.01, "PBEsol": 293.61}], "agreement": {"margin": 0.1, "all methods": {"on_each_member's_sign": {"agree": 3, "disagree": 0}, "on_each_pair's_order": {"agree": 3, "disagree": 0}}, "HSE06 against r²SCAN": {"on_each_member's_sign": {"agree": 3, "disagree": 0}, "on_each_pair's_order": {"agree": 3, "disagree": 0}, "mean_difference": 0.193, "mean_absolute_difference_as_percent_of_the_mean_size": 0.1, "mean_absolute_difference_in_changes_between_members_as_percent_of_their_mean_size": 4.2}, "PBEsol against r²SCAN": {"on_each_member's_sign": {"agree": 3, "disagree": 0}, "on_each_pair's_order": {"agree": 3, "disagree": 0}, "mean_difference": -0.103, "mean_absolute_difference_as_percent_of_the_mean_size": 0.0, "mean_absolute_difference_in_changes_between_members_as_percent_of_their_mean_size": 7.3}}}, {"quantity": "shift from free CO's C bonded to O, in eV", "methods_and_checks": ["Plane-wave PAW DFT in VASP 6.6.1, as the difference of total energies with and without a core hole, corrected on a surface for the hole's periodic images. Each functional takes the same structure, which r²SCAN+rVV10 in our DFT code relaxed, mostly from a learned potential's proposal. Each element's binding energies are tied to one measured line, so the functionals' agreement on their size shows little, and it's their changes between members that test them. The runs have a frozen core, and on our test molecules r²SCAN's 2p shifts of Al, Si, P and S were on average 6 to 7% larger than all-electron PySCF's, by up to 0.6 eV, and some metals' were off by as large a share or more. A small shift whose initial- and final-state parts nearly cancel can be off by a larger one. A member with unlike atoms of an element gives the sort that its note names. Unless the quantity names an element, that atom can be of another element from one member to the next, as the one that binds comes first. Outside metals each face has its own zero, its vacuum level, so a change of binding energy between faces includes that of their potentials, and spectra wouldn't show it as it stands. Members can differ in their site and coverage, and their own records have the known errors."], "members": [{"member": "α-cristobalite SiO₂(101) with 4.9 Si–CH₃ per nm²", "note": "1s of C in CO, bonded to O, and to C and Si of the surface; counted from free CO's C bonded to O; its own record has a doubt; its sort is unchecked against measurements. Its energy was slow to settle, probably as electrons drifted into a level that the hole pulls down, so every functional's value may include some or all of that transfer.", "r²SCAN": -4.48, "HSE06": -4.48, "PBEsol": -4.55}, {"member": "α-cristobalite SiO₂(101) with 4.9 NH₂ per nm²", "note": "1s of C in CHO, bonded to H and O, and to N of the surface; counted from free CO's C bonded to O; its own record has a doubt; its sort is unchecked against measurements. Its energy was slow to settle, probably as electrons drifted into a level that the hole pulls down, so every functional's value may include some or all of that transfer.", "r²SCAN": -3.97, "HSE06": -3.98, "PBEsol": -4.15}, {"member": "α-cristobalite SiO₂(101) with 4.9 OCH₃ per nm²", "note": "1s of C in CO, bonded to O, and to O and C of the surface; counted from free CO's C bonded to O; its own record has a doubt; its sort is unchecked against measurements. Its energy was slow to settle, probably as electrons drifted into a level that the hole pulls down, so every functional's value may include some or all of that transfer.", "r²SCAN": -2.57, "HSE06": -2.5, "PBEsol": -2.78}], "agreement": {"margin": 0.1, "all methods": {"on_each_member's_sign": {"agree": 3, "disagree": 0}, "on_each_pair's_order": {"agree": 3, "disagree": 0}}, "HSE06 against r²SCAN": {"on_each_member's_sign": {"agree": 3, "disagree": 0}, "on_each_pair's_order": {"agree": 3, "disagree": 0}, "mean_difference": 0.02, "mean_absolute_difference_as_percent_of_the_mean_size": 0.7, "mean_absolute_difference_in_changes_between_members_as_percent_of_their_mean_size": 4.2}, "PBEsol against r²SCAN": {"on_each_member's_sign": {"agree": 3, "disagree": 0}, "on_each_pair's_order": {"agree": 3, "disagree": 0}, "mean_difference": -0.153, "mean_absolute_difference_as_percent_of_the_mean_size": 4.2, "mean_absolute_difference_in_changes_between_members_as_percent_of_their_mean_size": 7.3}}}, {"quantity": "O 1s binding energy from the clean face's vacuum level, in eV", "methods_and_checks": ["Plane-wave PAW DFT in VASP 6.6.1, as the difference of total energies with and without a core hole, corrected on a surface for the hole's periodic images. Each functional takes the same structure, which r²SCAN+rVV10 in our DFT code relaxed, mostly from a learned potential's proposal. Each element's binding energies are tied to one measured line, so the functionals' agreement on their size shows little, and it's their changes between members that test them. The runs have a frozen core, and on our test molecules r²SCAN's 2p shifts of Al, Si, P and S were on average 6 to 7% larger than all-electron PySCF's, by up to 0.6 eV, and some metals' were off by as large a share or more. A small shift whose initial- and final-state parts nearly cancel can be off by a larger one. A member with unlike atoms of an element gives the sort that its note names. Unless the quantity names an element, that atom can be of another element from one member to the next, as the one that binds comes first. Outside metals each face has its own zero, its vacuum level, so a change of binding energy between faces includes that of their potentials, and spectra wouldn't show it as it stands. Members can differ in their site and coverage, and their own records have the known errors."], "members": [{"member": "α-cristobalite SiO₂(101) with 4.9 Si–CH₃ per nm²", "note": "1s of O in CO, bonded to C; its sort is unchecked against measurements", "r²SCAN": 536.82, "HSE06": 536.84, "PBEsol": 536.85}, {"member": "α-cristobalite SiO₂(101) with 4.9 NH₂ per nm²", "note": "1s of O in CHO, bonded to C, and to Si of the surface; its sort is unchecked against measurements", "r²SCAN": 537.43, "HSE06": 537.4, "PBEsol": 537.45}, {"member": "α-cristobalite SiO₂(101) with 4.9 OCH₃ per nm²", "note": "1s of O in CO, bonded to C; its sort is unchecked against measurements", "r²SCAN": 536.58, "HSE06": 536.58, "PBEsol": 536.61}], "agreement": {"margin": 0.1, "all methods": {"on_each_member's_sign": {"agree": 3, "disagree": 0}, "on_each_pair's_order": {"agree": 3, "disagree": 0}}, "HSE06 against r²SCAN": {"on_each_member's_sign": {"agree": 3, "disagree": 0}, "on_each_pair's_order": {"agree": 3, "disagree": 0}, "mean_difference": -0.00333, "mean_absolute_difference_as_percent_of_the_mean_size": 0.0, "mean_absolute_difference_in_changes_between_members_as_percent_of_their_mean_size": 5.9}, "PBEsol against r²SCAN": {"on_each_member's_sign": {"agree": 3, "disagree": 0}, "on_each_pair's_order": {"agree": 3, "disagree": 0}, "mean_difference": 0.0267, "mean_absolute_difference_as_percent_of_the_mean_size": 0.0, "mean_absolute_difference_in_changes_between_members_as_percent_of_their_mean_size": 1.2}}}, {"quantity": "shift from free CO's O bonded to C, in eV", "methods_and_checks": ["Plane-wave PAW DFT in VASP 6.6.1, as the difference of total energies with and without a core hole, corrected on a surface for the hole's periodic images. Each functional takes the same structure, which r²SCAN+rVV10 in our DFT code relaxed, mostly from a learned potential's proposal. Each element's binding energies are tied to one measured line, so the functionals' agreement on their size shows little, and it's their changes between members that test them. The runs have a frozen core, and on our test molecules r²SCAN's 2p shifts of Al, Si, P and S were on average 6 to 7% larger than all-electron PySCF's, by up to 0.6 eV, and some metals' were off by as large a share or more. A small shift whose initial- and final-state parts nearly cancel can be off by a larger one. A member with unlike atoms of an element gives the sort that its note names. Unless the quantity names an element, that atom can be of another element from one member to the next, as the one that binds comes first. Outside metals each face has its own zero, its vacuum level, so a change of binding energy between faces includes that of their potentials, and spectra wouldn't show it as it stands. Members can differ in their site and coverage, and their own records have the known errors."], "members": [{"member": "α-cristobalite SiO₂(101) with 4.9 Si–CH₃ per nm²", "note": "1s of O in CO, bonded to C; counted from free CO's O bonded to C; its sort is unchecked against measurements", "r²SCAN": -5.83, "HSE06": -5.76, "PBEsol": -5.89}, {"member": "α-cristobalite SiO₂(101) with 4.9 NH₂ per nm²", "note": "1s of O in CHO, bonded to C, and to Si of the surface; counted from free CO's O bonded to C; its sort is unchecked against measurements", "r²SCAN": -5.23, "HSE06": -5.21, "PBEsol": -5.29}, {"member": "α-cristobalite SiO₂(101) with 4.9 OCH₃ per nm²", "note": "1s of O in CO, bonded to C; counted from free CO's O bonded to C; its sort is unchecked against measurements", "r²SCAN": -6.07, "HSE06": -6.02, "PBEsol": -6.13}], "agreement": {"margin": 0.1, "all methods": {"on_each_member's_sign": {"agree": 3, "disagree": 0}, "on_each_pair's_order": {"agree": 3, "disagree": 0}}, "HSE06 against r²SCAN": {"on_each_member's_sign": {"agree": 3, "disagree": 0}, "on_each_pair's_order": {"agree": 3, "disagree": 0}, "mean_difference": 0.0467, "mean_absolute_difference_as_percent_of_the_mean_size": 0.8, "mean_absolute_difference_in_changes_between_members_as_percent_of_their_mean_size": 6.0}, "PBEsol against r²SCAN": {"on_each_member's_sign": {"agree": 3, "disagree": 0}, "on_each_pair's_order": {"agree": 3, "disagree": 0}, "mean_difference": -0.06, "mean_absolute_difference_as_percent_of_the_mean_size": 1.1, "mean_absolute_difference_in_changes_between_members_as_percent_of_their_mean_size": 0.0}}}, {"quantity": "shift from the substrate's own line, of a surface atom that the species has changed, in eV", "methods_and_checks": ["Plane-wave PAW DFT in VASP 6.6.1, as the difference of total energies with and without a core hole, corrected on a surface for the hole's periodic images. Each functional takes the same structure, which r²SCAN+rVV10 in our DFT code relaxed, mostly from a learned potential's proposal. Each element's binding energies are tied to one measured line, so the functionals' agreement on their size shows little, and it's their changes between members that test them. The runs have a frozen core, and on our test molecules r²SCAN's 2p shifts of Al, Si, P and S were on average 6 to 7% larger than all-electron PySCF's, by up to 0.6 eV, and some metals' were off by as large a share or more. A small shift whose initial- and final-state parts nearly cancel can be off by a larger one. A member with unlike atoms of an element gives the sort that its note names. Unless the quantity names an element, that atom can be of another element from one member to the next, as the one that binds comes first. Outside metals each face has its own zero, its vacuum level, so a change of binding energy between faces includes that of their potentials, and spectra wouldn't show it as it stands. Members can differ in their site and coverage, and their own records have the known errors."], "members": [{"member": "α-cristobalite SiO₂(101) with 4.9 Si–CH₃ per nm²", "note": "2p3/2 of surface Si bonded to 3 O, and to C of the species; its sort is unchecked against measurements", "r²SCAN": -0.36, "HSE06": -0.3, "PBEsol": -0.32}, {"member": "α-cristobalite SiO₂(101) with 4.9 NH₂ per nm²", "note": "2p3/2 of surface Si bonded to 3 O, and to O of the species; its sort is unchecked against measurements", "r²SCAN": 0.29, "HSE06": 0.3, "PBEsol": 0.29}, {"member": "α-cristobalite SiO₂(101) with 4.9 OCH₃ per nm²", "note": "1s of surface O bonded to Si, and to C of the species; its sort is unchecked against measurements", "r²SCAN": 0.72, "HSE06": 0.75, "PBEsol": 0.71}], "agreement": {"margin": 0.1, "all methods": {"on_each_member's_sign": {"agree": 3, "disagree": 0}, "on_each_pair's_order": {"agree": 3, "disagree": 0}}, "HSE06 against r²SCAN": {"on_each_member's_sign": {"agree": 3, "disagree": 0}, "on_each_pair's_order": {"agree": 3, "disagree": 0}, "mean_difference": 0.0333, "mean_absolute_difference_as_percent_of_the_mean_size": 7.3, "mean_absolute_difference_in_changes_between_members_as_percent_of_their_mean_size": 4.6}, "PBEsol against r²SCAN": {"on_each_member's_sign": {"agree": 3, "disagree": 0}, "on_each_pair's_order": {"agree": 3, "disagree": 0}, "mean_difference": 0.01, "mean_absolute_difference_as_percent_of_the_mean_size": 3.6, "mean_absolute_difference_in_changes_between_members_as_percent_of_their_mean_size": 4.6}}}]}